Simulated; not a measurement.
{"material": "amorphous Lu₂O₃ on Ga₂AsSb", "family": "amorphous insulators on silicon, germanium and other cubic channels", "design": {"channel": "Ga2AsSb", "host": "Lu", "guest": null, "share": 0.5, "nitrogen": 0}, "what": "one periodic stack of amorphous Lu₂O₃ and Ga₂AsSb(001), with two interfaces", "formula": "Ga48Lu56As20O96Sb20", "method": "A stack is periodic, with two abrupt interfaces on Ga₂AsSb(001), and has no native oxide, interlayer, hydrogen or fixed charge. Both of the channel's faces end in Ga. The insulator has just enough extra anions to take the electrons of the faces' cut bonds. The channel is an unstrained, ordered cell of eight atoms, and not a random alloy. The insulator was melted and quenched between the faces by the learned potential PET-MAD, with every mass set to 25 u, under restraints that keep the channel whole, its back bonds free of anions, the anions apart and the film unpolarised. Then r²SCAN relaxed it for up to about eight steps at one k-point, with the channel's inner planes held, and lined up the two sides by the potentials at their atoms. The insulator's edges are medians over 6 cells of the glass alone, which PET-MAD quenched and r²SCAN relaxed. They are from PBE0 with 1/ε∞ of exact exchange, in one snapshot of PET-MAD's zero-point and 300 K vibrations. The channel's edges are HSE06's at r²SCAN's lattice, with the valence edge raised as spin–orbit coupling raises r²SCAN's. The code is our DFT code, but for the channel's lattice and spin–orbit shift and the glass's ε∞, which are VASP's.", "check_against_measurements": {"summary": "This method failed its check, against internal photoemission from one group on 12 channels and photoemission from seven groups on silicon. Between channels, a change in the insulator's conduction edge over the channel's valence edge was 0.68 eV off (root mean square), where 0.5 was allowed and predicting no change gives 0.70. A change of insulator was 0.69 eV off for electrons, against 0.64, and 0.87 for holes, against 0.92. Without silica, both were about twice as far off as predicting no change. Against internal photoemission, the conduction edges of insulators other than silica lay 0.5 eV too low on silicon, on average, and 0.5 eV too high on germanium. Barriers for holes were 0.7 eV too high on average, and Al₂O₃'s and HfO₂'s on silicon 0.9 to 2.3 eV too high. Nine of the alloy channels weren't compared, SiGe among them. The channel's gap, which the barrier for electrons subtracts, is unchecked, as are the density, the permittivity and the bonds.", "properties": {}}, "caveats": ["The potential feels no long-range field, and it sets where the ions near the interface end up, and so the interface's dipole. Melting eight pairs again in r²SCAN moved their mean barriers by up to 0.7 eV, and the standard errors leave that out.", "A stack has a gap if r²SCAN gives it over 0.3 eV at its one k-point. The others are averaged in, and the mean is unsound if they are the majority.", "By our own rule, a cell is partly crystallised if its cations' strongest Bragg peak is over half a perfect crystal's. Glassy ones have 0.15 to 0.4 of it, and some lie between.", "The hybrid's gaps of these glasses can miss those of real films by about 2 eV either way. Silica's is 9.9 eV against a measured 8.9 (Afanas'ev and Stesmans, 2000)."], "this_stack": {"electron_barrier_ev": 1.95, "hole_barrier_ev": 3.139, "r2scan_gap_at_one_k_point_ev": 1.316}, "mean_of_all_stacks": {"electron_barrier_ev": 2.14, "hole_barrier_ev": 2.95, "percent_with_a_gap": 90.0}, "partly_crystallised": false, "strongest_bragg_peak_of_the_cations": 0.408, "mean_atom_of_the_channel_faces": {"bonds_to_insulator_anions": 2.0, "bonds_to_insulator_cations": 0.0, "bonds_along_the_face": 0.0, "share_with_under_four_bonds": 0.0}, "largest_force_left_ev_angstrom": 0.103, "quench_ps": 13.8, "structure_from_learned_potential": {"lattice_angstrom": [[11.814, 0.0, 0.0], [0.0, 11.814, 0.0], [0.0, 0.0, 32.022]], "sites_fractional": [["Ga", 0.003, 0.9468, 0.4697], ["Ga", 0.2655, 0.2758, 0.4507], ["Ga", 0.0203, 0.5064, 0.4427], ["Ga", 0.2264, 0.7298, 0.4634], ["Ga", 0.5226, 0.0464, 0.4692], ["Ga", 0.7231, 0.2457, 0.4676], ["Ga", 0.4727, 0.4592, 0.459], ["Ga", 0.7699, 0.7768, 0.4632], ["As", 0.1336, 0.373, 0.4051], ["Sb", 0.3785, 0.1191, 0.4126], ["As", 0.127, 0.8665, 0.4158], ["Sb", 0.3785, 0.6251, 0.4173], ["As", 0.6218, 0.3673, 0.4148], ["Sb", 0.8873, 0.1242, 0.4276], ["As", 0.6256, 0.887, 0.4232], ["Sb", 0.8613, 0.6276, 0.4117], ["Ga", 0.0041, 0.2405, 0.3697], ["Ga", 0.2374, 0.9952, 0.369], ["Ga", 0.0073, 0.7476, 0.3684], ["Ga", 0.2487, 0.5098, 0.3664], ["Ga", 0.5095, 0.2469, 0.3673], ["Ga", 0.7482, 0.0069, 0.3743], ["Ga", 0.5143, 0.7548, 0.3725], ["Ga", 0.7337, 0.4952, 0.368], ["As", 0.125, 0.125, 0.3228], ["Sb", 0.375, 0.375, 0.3228], ["As", 0.125, 0.625, 0.3228], ["Sb", 0.375, 0.875, 0.3228], ["As", 0.625, 0.125, 0.3228], ["Sb", 0.875, 0.375, 0.3228], ["As", 0.625, 0.625, 0.3228], ["Sb", 0.875, 0.875, 0.3228], ["Ga", 0.0087, 0.0, 0.2767], ["Ga", 0.2413, 0.25, 0.2767], ["Ga", 0.0087, 0.5, 0.2767], ["Ga", 0.2413, 0.75, 0.2767], ["Ga", 0.5087, 0.0, 0.2767], ["Ga", 0.7413, 0.25, 0.2767], ["Ga", 0.5087, 0.5, 0.2767], ["Ga", 0.7413, 0.75, 0.2767], ["As", 0.125, 0.375, 0.2306], ["Sb", 0.375, 0.125, 0.2306], ["As", 0.125, 0.875, 0.2306], ["Sb", 0.375, 0.625, 0.2306], ["As", 0.625, 0.375, 0.2306], ["Sb", 0.875, 0.125, 0.2306], ["As", 0.625, 0.875, 0.2306], ["Sb", 0.875, 0.625, 0.2306], ["Ga", 0.0087, 0.25, 0.1845], ["Ga", 0.2413, 0.0, 0.1845], ["Ga", 0.0087, 0.75, 0.1845], ["Ga", 0.2413, 0.5, 0.1845], ["Ga", 0.5087, 0.25, 0.1845], ["Ga", 0.7413, 0.0, 0.1845], ["Ga", 0.5087, 0.75, 0.1845], ["Ga", 0.7413, 0.5, 0.1845], ["As", 0.125, 0.125, 0.1383], ["Sb", 0.375, 0.375, 0.1383], ["As", 0.125, 0.625, 0.1383], ["Sb", 0.375, 0.875, 0.1383], ["As", 0.625, 0.125, 0.1383], ["Sb", 0.875, 0.375, 0.1383], ["As", 0.625, 0.625, 0.1383], ["Sb", 0.875, 0.875, 0.1383], ["Ga", 0.0083, 0.0061, 0.0921], ["Ga", 0.2429, 0.2455, 0.0907], ["Ga", 0.0077, 0.5011, 0.0908], ["Ga", 0.2353, 0.7494, 0.0935], ["Ga", 0.5028, 0.0099, 0.0915], ["Ga", 0.7417, 0.2538, 0.0887], ["Ga", 0.5033, 0.5055, 0.0919], ["Ga", 0.7408, 0.7495, 0.0923], ["As", 0.1287, 0.3751, 0.0462], ["Sb", 0.3739, 0.1282, 0.0383], ["As", 0.1212, 0.8745, 0.0475], ["Sb", 0.3612, 0.6248, 0.0467], ["As", 0.6177, 0.3882, 0.0428], ["Sb", 0.8918, 0.1374, 0.0409], ["As", 0.6225, 0.8814, 0.0501], ["Sb", 0.8696, 0.6236, 0.0427], ["Ga", 0.0479, 0.2525, 0.9907], ["Ga", 0.2726, 0.9476, 0.0008], ["Ga", 0.9687, 0.7908, 0.0026], ["Ga", 0.2515, 0.4825, 0.997], ["Ga", 0.4693, 0.3084, 0.996], ["Ga", 0.759, 0.9879, 0.0072], ["Ga", 0.5006, 0.7568, 0.0075], ["Ga", 0.6963, 0.5433, 0.9965], ["O", 0.5418, 0.2442, 0.6907], ["Lu", 0.2407, 0.1064, 0.75], ["Lu", 0.2178, 0.385, 0.6005], ["O", 0.0478, 0.7227, 0.7616], ["Lu", 0.8712, 0.8305, 0.6585], ["Lu", 0.4108, 0.8778, 0.7401], ["Lu", 0.4232, 0.5762, 0.5648], ["O", 0.0221, 0.5395, 0.8832], ["O", 0.7566, 0.9437, 0.5642], ["O", 0.8889, 0.8549, 0.4879], ["Lu", 0.0016, 0.6453, 0.8264], ["O", 0.5223, 0.5347, 0.5055], ["O", 0.599, 0.5163, 0.5817], ["O", 0.9568, 0.1795, 0.5484], ["Lu", 0.9131, 0.6117, 0.9276], ["Lu", 0.2223, 0.8453, 0.8311], ["O", 0.9999, 0.711, 0.6766], ["O", 0.3269, 0.0104, 0.6985], ["O", 0.8081, 0.7236, 0.8904], ["O", 0.1768, 0.0036, 0.8694], ["Lu", 0.6673, 0.3226, 0.5789], ["O", 0.5678, 0.3418, 0.7698], ["Lu", 0.9267, 0.3584, 0.5414], ["O", 0.5323, 0.8037, 0.6956], ["Lu", 0.9599, 0.3277, 0.7806], ["Lu", 0.6068, 0.0367, 0.5633], ["Lu", 0.2611, 0.1125, 0.9124], ["Lu", 0.5788, 0.1219, 0.9205], ["O", 0.0147, 0.6887, 0.5593], ["O", 0.9922, 0.4542, 0.4953], ["O", 0.887, 0.5122, 0.6633], ["O", 0.3763, 0.4166, 0.9711], ["O", 0.5342, 0.4912, 0.6896], ["O", 0.7853, 0.2213, 0.7005], ["Lu", 0.5019, 0.1667, 0.7517], ["O", 0.5918, 0.8161, 0.9189], ["Lu", 0.1203, 0.1209, 0.5406], ["O", 0.4943, 0.2796, 0.5823], ["O", 0.8132, 0.7061, 0.6125], ["O", 0.0533, 0.4418, 0.5777], ["O", 0.3346, 0.5007, 0.8009], ["O", 0.1249, 0.6101, 0.4625], ["Lu", 0.6242, 0.6383, 0.9074], ["O", 0.8324, 0.6513, 0.7976], ["Lu", 0.1391, 0.8405, 0.6696], ["O", 0.9531, 0.1735, 0.6383], ["O", 0.7034, 0.1874, 0.8804], ["O", 0.1983, 0.9832, 0.9523], ["Lu", 0.7348, 0.5489, 0.6272], ["O", 0.9396, 0.1116, 0.7736], ["O", 0.0236, 0.8309, 0.84], ["Lu", 0.1206, 0.5654, 0.5275], ["O", 0.3398, 0.274, 0.753], ["O", 0.7419, 0.6985, 0.5131], ["Lu", 0.2037, 0.6122, 0.7678], ["O", 0.5367, 0.5891, 0.7699], ["O", 0.0065, 0.9347, 0.7035], ["Lu", 0.0156, 0.593, 0.6234], ["Lu", 0.9947, 0.8945, 0.7709], ["Lu", 0.2921, 0.6135, 0.6567], ["O", 0.811, 0.4601, 0.5766], ["O", 0.7421, 0.5224, 0.7337], ["O", 0.441, 0.2815, 0.8536], ["O", 0.1776, 0.2312, 0.8697], ["O", 0.2692, 0.4328, 0.8817], ["Lu", 0.6214, 0.296, 0.8344], ["Lu", 0.6086, 0.6444, 0.7148], ["O", 0.137, 0.2478, 0.7875], ["O", 0.1752, 0.2342, 0.9561], ["Lu", 0.8866, 0.3291, 0.6597], ["O", 0.3922, 0.8531, 0.9812], ["O", 0.3017, 0.2913, 0.657], ["Lu", 0.5196, 0.9761, 0.8295], ["O", 0.7429, 0.3462, 0.5135], ["Lu", 0.1402, 0.8255, 0.5686], ["Lu", 0.863, 0.1642, 0.9137], ["Lu", 0.0759, 0.8934, 0.9109], ["O", 0.7848, 0.3608, 0.801], ["Lu", 0.857, 0.794, 0.555], ["Lu", 0.2244, 0.6089, 0.8969], ["Lu", 0.1147, 0.3654, 0.9122], ["O", 0.3972, 0.0334, 0.7822], ["O", 0.0129, 0.7506, 0.9488], ["O", 0.3214, 0.7536, 0.7769], ["Lu", 0.8775, 0.0644, 0.5931], ["O", 0.1508, 0.9809, 0.7849], ["O", 0.2783, 0.5129, 0.7168], ["Lu", 0.4702, 0.3585, 0.6454], ["O", 0.367, 0.4849, 0.619], ["Lu", 0.7928, 0.0819, 0.8183], ["Lu", 0.4202, 0.864, 0.6432], ["Lu", 0.6884, 0.9027, 0.73], ["Lu", 0.6748, 0.3596, 0.7158], ["O", 0.2262, 0.9398, 0.6193], ["Lu", 0.7411, 0.7942, 0.8261], ["O", 0.6212, 0.1244, 0.8014], ["O", 0.7127, 0.0497, 0.9549], ["O", 0.9706, 0.8998, 0.6037], ["O", 0.921, 0.9954, 0.9096], ["O", 0.1429, 0.1567, 0.6963], ["Lu", 0.6468, 0.1072, 0.6639], ["O", 0.6386, 0.1336, 0.4936], ["O", 0.3904, 0.3376, 0.4802], ["Lu", 0.4444, 0.4158, 0.9021], ["O", 0.8391, 0.8674, 0.9841], ["O", 0.5279, 0.0033, 0.6211], ["O", 0.0313, 0.5019, 0.7765], ["O", 0.2132, 0.2056, 0.4979], ["O", 0.7021, 0.9533, 0.858], ["Lu", 0.6963, 0.5275, 0.8031], ["O", 0.2984, 0.7784, 0.6895], ["O", 0.7708, 0.7434, 0.708], ["O", 0.1585, 0.5146, 0.9525], ["Lu", 0.9514, 0.1127, 0.7039], ["O", 0.5718, 0.0298, 0.7171], ["O", 0.6197, 0.6713, 0.8403], ["Lu", 0.4276, 0.4462, 0.7484], ["O", 0.5838, 0.6456, 0.9787], ["O", 0.5175, 0.2723, 0.9425], ["O", 0.7838, 0.9868, 0.6746], ["O", 0.5797, 0.8533, 0.7826], ["O", 0.9603, 0.2949, 0.9441], ["O", 0.2721, 0.4823, 0.5469], ["O", 0.4353, 0.0293, 0.8982], ["O", 0.4523, 0.0558, 0.5225], ["O", 0.2318, 0.7901, 0.8993], ["Lu", 0.3792, 0.2204, 0.5344], ["O", 0.9246, 0.1842, 0.8523], ["Lu", 0.2831, 0.3302, 0.8249], ["Lu", 0.4109, 0.8417, 0.9132], ["O", 0.7134, 0.1557, 0.5967], ["Lu", 0.9083, 0.6154, 0.7283], ["O", 0.8125, 0.9192, 0.7809], ["O", 0.4082, 0.839, 0.8458], ["O", 0.166, 0.7048, 0.6216], ["O", 0.0866, 0.956, 0.5201], ["O", 0.755, 0.5347, 0.9431], ["Lu", 0.7662, 0.8893, 0.9201], ["Lu", 0.0794, 0.1171, 0.8303], ["O", 0.6007, 0.4584, 0.8647], ["O", 0.4219, 0.6199, 0.8937], ["O", 0.4113, 0.7119, 0.61], ["O", 0.6976, 0.3686, 0.6434], ["Lu", 0.2566, 0.1113, 0.6477], ["O", 0.1418, 0.4739, 0.653], ["O", 0.9902, 0.3205, 0.7146], ["Lu", 0.1771, 0.3516, 0.7038], ["Lu", 0.442, 0.6645, 0.8228], ["Lu", 0.6913, 0.5325, 0.5239], ["O", 0.1858, 0.6562, 0.8333], ["O", 0.2333, 0.7313, 0.5213], ["O", 0.2416, 0.1951, 0.5825]]}, "structure_after_r2scan": {"lattice_angstrom": [[11.814, 0.0, 0.0], [0.0, 11.814, 0.0], [0.0, 0.0, 32.022]], "sites_fractional": [["Ga", 0.0035, 0.948, 0.4699], ["Ga", 0.267, 0.2774, 0.4501], ["Ga", 0.0215, 0.5089, 0.4424], ["Ga", 0.2284, 0.7306, 0.4636], ["Ga", 0.5224, 0.0481, 0.4697], ["Ga", 0.7244, 0.2461, 0.4676], ["Ga", 0.4737, 0.4598, 0.4587], ["Ga", 0.7709, 0.7781, 0.4633], ["As", 0.1341, 0.3753, 0.4049], ["Sb", 0.3791, 0.1194, 0.4125], ["As", 0.1274, 0.867, 0.4159], ["Sb", 0.3795, 0.6256, 0.4173], ["As", 0.6225, 0.3669, 0.4148], ["Sb", 0.8886, 0.1253, 0.4283], ["As", 0.6259, 0.889, 0.424], ["Sb", 0.8611, 0.6284, 0.412], ["Ga", 0.0046, 0.2411, 0.3698], ["Ga", 0.2376, 0.9953, 0.369], ["Ga", 0.0083, 0.748, 0.3685], ["Ga", 0.2499, 0.5114, 0.3662], ["Ga", 0.5098, 0.2468, 0.3672], ["Ga", 0.7487, 0.0075, 0.3745], ["Ga", 0.5152, 0.7556, 0.3726], ["Ga", 0.7341, 0.4956, 0.3679], ["As", 0.125, 0.125, 0.3228], ["Sb", 0.375, 0.375, 0.3228], ["As", 0.125, 0.625, 0.3228], ["Sb", 0.375, 0.875, 0.3228], ["As", 0.625, 0.125, 0.3228], ["Sb", 0.875, 0.375, 0.3228], ["As", 0.625, 0.625, 0.3228], ["Sb", 0.875, 0.875, 0.3228], ["Ga", 0.0087, 0.0, 0.2767], ["Ga", 0.2413, 0.25, 0.2767], ["Ga", 0.0087, 0.5, 0.2767], ["Ga", 0.2413, 0.75, 0.2767], ["Ga", 0.5087, 0.0, 0.2767], ["Ga", 0.7413, 0.25, 0.2767], ["Ga", 0.5087, 0.5, 0.2767], ["Ga", 0.7413, 0.75, 0.2767], ["As", 0.125, 0.375, 0.2306], ["Sb", 0.375, 0.125, 0.2306], ["As", 0.125, 0.875, 0.2306], ["Sb", 0.375, 0.625, 0.2306], ["As", 0.625, 0.375, 0.2306], ["Sb", 0.875, 0.125, 0.2306], ["As", 0.625, 0.875, 0.2306], ["Sb", 0.875, 0.625, 0.2306], ["Ga", 0.0087, 0.25, 0.1845], ["Ga", 0.2413, 0.0, 0.1845], ["Ga", 0.0087, 0.75, 0.1845], ["Ga", 0.2413, 0.5, 0.1845], ["Ga", 0.5087, 0.25, 0.1845], ["Ga", 0.7413, 0.0, 0.1845], ["Ga", 0.5087, 0.75, 0.1845], ["Ga", 0.7413, 0.5, 0.1845], ["As", 0.125, 0.125, 0.1383], ["Sb", 0.375, 0.375, 0.1383], ["As", 0.125, 0.625, 0.1383], ["Sb", 0.375, 0.875, 0.1383], ["As", 0.625, 0.125, 0.1383], ["Sb", 0.875, 0.375, 0.1383], ["As", 0.625, 0.625, 0.1383], ["Sb", 0.875, 0.875, 0.1383], ["Ga", 0.0088, 0.0059, 0.0922], ["Ga", 0.2429, 0.2446, 0.0909], ["Ga", 0.0085, 0.4998, 0.0913], ["Ga", 0.2354, 0.7485, 0.0934], ["Ga", 0.5026, 0.0101, 0.0918], ["Ga", 0.7419, 0.2537, 0.0887], ["Ga", 0.5034, 0.5047, 0.0918], ["Ga", 0.7409, 0.7489, 0.0928], ["As", 0.1277, 0.3736, 0.0468], ["Sb", 0.3725, 0.1258, 0.0385], ["As", 0.1195, 0.8724, 0.0479], ["Sb", 0.3609, 0.6238, 0.0466], ["As", 0.6164, 0.3852, 0.043], ["Sb", 0.8914, 0.1358, 0.041], ["As", 0.6206, 0.8789, 0.0511], ["Sb", 0.8689, 0.6213, 0.0438], ["Ga", 0.0476, 0.2494, 0.9914], ["Ga", 0.2702, 0.9462, 0.0012], ["Ga", 0.9666, 0.788, 0.0033], ["Ga", 0.2498, 0.4808, 0.9977], ["Ga", 0.4655, 0.3051, 0.9971], ["Ga", 0.7582, 0.9842, 0.0091], ["Ga", 0.5003, 0.7562, 0.0075], ["Ga", 0.6961, 0.5413, 0.9981], ["O", 0.5394, 0.2459, 0.6913], ["Lu", 0.2396, 0.1071, 0.751], ["Lu", 0.2176, 0.3853, 0.6004], ["O", 0.0462, 0.7227, 0.762], ["Lu", 0.872, 0.8332, 0.6588], ["Lu", 0.4091, 0.8773, 0.7405], ["Lu", 0.4225, 0.5784, 0.5644], ["O", 0.0205, 0.538, 0.884], ["O", 0.7576, 0.9443, 0.5652], ["O", 0.8898, 0.856, 0.488], ["Lu", 0.9986, 0.6445, 0.8273], ["O", 0.5222, 0.5387, 0.5046], ["O", 0.5976, 0.5195, 0.5811], ["O", 0.958, 0.1807, 0.5482], ["Lu", 0.912, 0.6107, 0.9287], ["Lu", 0.221, 0.8456, 0.8319], ["O", 0.9993, 0.7131, 0.677], ["O", 0.3274, 0.0116, 0.6991], ["O", 0.8063, 0.7214, 0.8915], ["O", 0.175, 0.0046, 0.8702], ["Lu", 0.6685, 0.3227, 0.5782], ["O", 0.5699, 0.3433, 0.7709], ["Lu", 0.9274, 0.3597, 0.5409], ["O", 0.5323, 0.8058, 0.6965], ["Lu", 0.9579, 0.3289, 0.7795], ["Lu", 0.6083, 0.0373, 0.5636], ["Lu", 0.2608, 0.1123, 0.9131], ["Lu", 0.5766, 0.1177, 0.9219], ["O", 0.0173, 0.6906, 0.5596], ["O", 0.9947, 0.4555, 0.4951], ["O", 0.8845, 0.5147, 0.6641], ["O", 0.3757, 0.4157, 0.9726], ["O", 0.5324, 0.4941, 0.69], ["O", 0.7844, 0.2247, 0.6999], ["Lu", 0.502, 0.1678, 0.7529], ["O", 0.59, 0.8115, 0.9215], ["Lu", 0.122, 0.1221, 0.5399], ["O", 0.4949, 0.2815, 0.582], ["O", 0.8162, 0.7072, 0.6124], ["O", 0.0526, 0.443, 0.5781], ["O", 0.3337, 0.5017, 0.8017], ["O", 0.1252, 0.6129, 0.4625], ["Lu", 0.6239, 0.6336, 0.9084], ["O", 0.83, 0.6525, 0.7982], ["Lu", 0.1397, 0.8416, 0.6703], ["O", 0.9531, 0.1749, 0.6387], ["O", 0.7007, 0.1873, 0.8824], ["O", 0.1943, 0.9842, 0.9533], ["Lu", 0.7338, 0.5519, 0.6263], ["O", 0.935, 0.1195, 0.7738], ["O", 0.0229, 0.8298, 0.8409], ["Lu", 0.1222, 0.5659, 0.5274], ["O", 0.339, 0.2744, 0.7545], ["O", 0.7416, 0.7011, 0.5136], ["Lu", 0.2022, 0.614, 0.7683], ["O", 0.5348, 0.5894, 0.7712], ["O", 0.006, 0.9352, 0.7045], ["Lu", 0.0142, 0.5949, 0.6233], ["Lu", 0.994, 0.8931, 0.7718], ["Lu", 0.291, 0.6129, 0.6575], ["O", 0.8111, 0.4606, 0.5769], ["O", 0.7406, 0.5229, 0.735], ["O", 0.438, 0.2821, 0.8544], ["O", 0.1753, 0.2323, 0.8707], ["O", 0.267, 0.4332, 0.8828], ["Lu", 0.6209, 0.2971, 0.8369], ["Lu", 0.6061, 0.6448, 0.716], ["O", 0.1338, 0.2506, 0.7883], ["O", 0.1757, 0.2351, 0.9573], ["Lu", 0.8856, 0.3311, 0.6591], ["O", 0.3905, 0.8533, 0.9819], ["O", 0.3016, 0.2927, 0.6575], ["Lu", 0.5168, 0.9759, 0.8304], ["O", 0.7442, 0.3477, 0.5129], ["Lu", 0.1438, 0.8256, 0.5691], ["Lu", 0.8594, 0.1595, 0.9164], ["Lu", 0.0733, 0.893, 0.9116], ["O", 0.7857, 0.3627, 0.8049], ["Lu", 0.8595, 0.7955, 0.555], ["Lu", 0.2211, 0.6091, 0.8979], ["Lu", 0.1115, 0.3653, 0.9131], ["O", 0.3956, 0.0334, 0.7826], ["O", 0.013, 0.7494, 0.9497], ["O", 0.3191, 0.755, 0.7779], ["Lu", 0.88, 0.0664, 0.5929], ["O", 0.1472, 0.983, 0.786], ["O", 0.277, 0.5132, 0.7176], ["Lu", 0.4717, 0.3603, 0.6449], ["O", 0.3669, 0.4872, 0.619], ["Lu", 0.7902, 0.0818, 0.8195], ["Lu", 0.4192, 0.8656, 0.6429], ["Lu", 0.6885, 0.9031, 0.7306], ["Lu", 0.6734, 0.3615, 0.7156], ["O", 0.2307, 0.9391, 0.62], ["Lu", 0.7361, 0.7944, 0.8264], ["O", 0.6182, 0.1259, 0.8037], ["O", 0.7095, 0.0465, 0.957], ["O", 0.9728, 0.9024, 0.6039], ["O", 0.9178, 0.9909, 0.9134], ["O", 0.1424, 0.1575, 0.697], ["Lu", 0.6467, 0.1088, 0.6644], ["O", 0.638, 0.1359, 0.4939], ["O", 0.3929, 0.3377, 0.4798], ["Lu", 0.4403, 0.4137, 0.9035], ["O", 0.8348, 0.8619, 0.9858], ["O", 0.5299, 0.004, 0.6218], ["O", 0.0292, 0.5024, 0.7765], ["O", 0.2141, 0.2077, 0.4975], ["O", 0.6993, 0.9524, 0.8597], ["Lu", 0.696, 0.5273, 0.8035], ["O", 0.2983, 0.7785, 0.6906], ["O", 0.7696, 0.7441, 0.7079], ["O", 0.156, 0.5133, 0.9536], ["Lu", 0.9487, 0.1128, 0.7044], ["O", 0.5745, 0.0325, 0.7182], ["O", 0.617, 0.67, 0.8415], ["Lu", 0.4264, 0.4459, 0.7494], ["O", 0.5826, 0.641, 0.9804], ["O", 0.5111, 0.267, 0.9435], ["O", 0.786, 0.9904, 0.6762], ["O", 0.5803, 0.8542, 0.7838], ["O", 0.9587, 0.2915, 0.9452], ["O", 0.2727, 0.4808, 0.5467], ["O", 0.4335, 0.0257, 0.8989], ["O", 0.4519, 0.0567, 0.523], ["O", 0.23, 0.79, 0.9002], ["Lu", 0.3802, 0.2219, 0.5341], ["O", 0.9215, 0.1735, 0.8554], ["Lu", 0.2809, 0.3316, 0.8256], ["Lu", 0.41, 0.8371, 0.914], ["O", 0.7144, 0.1567, 0.5971], ["Lu", 0.9065, 0.6165, 0.7277], ["O", 0.8124, 0.9202, 0.7821], ["O", 0.407, 0.8377, 0.8466], ["O", 0.1656, 0.7056, 0.6226], ["O", 0.088, 0.9554, 0.5203], ["O", 0.7546, 0.5335, 0.9446], ["Lu", 0.7633, 0.8852, 0.9217], ["Lu", 0.0767, 0.1187, 0.8312], ["O", 0.5976, 0.4583, 0.8682], ["O", 0.4186, 0.6206, 0.8952], ["O", 0.4111, 0.714, 0.61], ["O", 0.6931, 0.3709, 0.643], ["Lu", 0.257, 0.1126, 0.6486], ["O", 0.1417, 0.4757, 0.6533], ["O", 0.9895, 0.3226, 0.7137], ["Lu", 0.1762, 0.3532, 0.704], ["Lu", 0.4388, 0.6621, 0.8244], ["Lu", 0.691, 0.5347, 0.5231], ["O", 0.1836, 0.6562, 0.8339], ["O", 0.2368, 0.7303, 0.5219], ["O", 0.2428, 0.1966, 0.5824]]}, "definitions": "The barrier for holes is the channel's valence edge less the insulator's, and that for electrons is the insulator's conduction edge less the channel's. By our own rule, the glass's valence edge passes over one filled level for every 20 anions, which in oxides usually puts it 0.2 to 0.7 eV under the highest, and with nitrogen can put it further. Its conduction edge passes over up to as many empty levels that are spread over fewer than ten atoms.", "run_times": ["r²SCAN and HSE06 on the channel's crystal in our DFT code (8 atoms): 91 s on 16 vCPUs (AMD EPYC).", "melt, quench and vibrations of the glass with PET-MAD, 6 runs (100 atoms): 776 to 1,995 s each on 4 vCPUs (AMD EPYC, Intel Xeon).", "r²SCAN relaxation of the glass in our DFT code, 6 runs (100 atoms): 135 to 831 s each on 16 vCPUs (AMD EPYC).", "levels of the glass in our DFT code, once with HSE06 and twice with dielectric-dependent PBE0, 6 runs (100 atoms): 531 to 915 s each on 16 vCPUs (AMD EPYC, Intel Xeon).", "melt and quench of the insulator on the channel with PET-MAD, 10 runs (240 atoms): 574 to 1,626 s each on 16 vCPUs (AMD EPYC, Intel Xeon).", "r²SCAN relaxation of the stack in our DFT code, 10 runs (240 atoms): 296 to 1,118 s each on 16 vCPUs (AMD EPYC, Intel Xeon)."]}